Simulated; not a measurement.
{"formula": "C21H13NOS2", "space_group": "P-1", "property": "effective masses", "method": {"name": "r²SCAN+rVV10 without spin–orbit coupling or phonons, as the bare bands' conductivity masses, averaged over each edge's carriers at 300 K", "program": "The DFT code and BoltzTraP2 26.3.1"}, "notes": ["A carrier's mass is the harmonic mean over directions.", "The distance to the next band is the least at one k-point, among the states within 0.1 eV of the edge.", "A density-of-states mass gives the effective density of states at 300 K, and can lie under the conductivity mass where a band isn't parabolic.", "Values are capped at 50 mₑ. A heavier mass is only rough, and the interpolation's noise can make it far too light.", "Coordinates of k are in the reciprocal axes of the conventional cell."], "caution": "The crystal's structure or ground state is in some doubt; see the notes after the results.", "values": {"electron_mass_mₑ": 4.6, "electron_masses_by_direction_mₑ": {"at 16° from the normal to the bc plane": 2.6, "at 16° from c": 4.0, "normal to the ac plane": "over 50"}, "electron_density_of_states_mass_mₑ": 4.0, "effective_density_of_conduction_states_at_300_K_per_cm3": 2e+20, "conduction_bottom_at": "zone-boundary point k = (0, 0, 0.5)", "distance_to_the_next_conduction_band_eV": 0.26, "hole_mass_mₑ": 7.2, "hole_masses_by_direction_mₑ": {"at 4° from a": 3.7, "at 17° from [011]": 8.9, "at 12° from [01−1]": 31}, "hole_density_of_states_mass_mₑ": 5.2, "effective_density_of_valence_states_at_300_K_per_cm3": 3e+20, "valence_top_at": "zone-boundary point k = (0, 0, 0.5)", "distance_to_the_next_valence_band_eV": 0.2}, "structure": {"cell": {"a": 7.248, "b": 10.033, "c": 11.284, "alpha": 105.77, "beta": 98.83, "gamma": 91.51}, "sites": [["C", "2i", -0.0025, 0.2669, 0.0471], ["C", "2i", 0.0052, 0.5236, 0.197], ["C", "2i", 0.0317, 0.8214, 0.0743], ["C", "2i", 0.0945, 0.0807, 0.8888], ["C", "2i", 0.1107, 0.4677, 0.2954], ["C", "2i", 0.1254, 0.6943, 0.4602], ["C", "2i", 0.1522, 0.2537, 0.135], ["C", "2i", 0.1598, 0.5565, 0.4187], ["C", "2i", 0.1739, 0.3358, 0.2659], ["C", "2i", 0.1893, 0.7688, 0.584], ["C", "2i", 0.255, 0.0735, 0.9715], ["C", "2i", 0.2596, 0.2819, 0.3658], ["C", "2i", 0.2842, 0.1598, 0.0926], ["C", "2i", 0.2962, 0.3699, 0.4833], ["C", "2i", 0.3062, 0.1335, 0.3492], ["C", "2i", 0.3515, 0.1958, 0.6022], ["C", "2i", 0.3703, 0.3343, 0.5966], ["C", "2i", 0.4026, 0.1662, 0.7161], ["C", "2i", 0.4463, 0.4387, 0.705], ["C", "2i", 0.4779, 0.2714, 0.8223], ["C", "2i", 0.4972, 0.5925, 0.1833], ["H", "2i", 0.052, 0.7482, 0.3987], ["H", "2i", 0.0783, 0.3919, 0.7634], ["H", "2i", 0.0737, 0.0116, 0.7948], ["H", "2i", 0.099, 0.5612, 0.1437], ["H", "2i", 0.1531, 0.8109, 0.1397], ["H", "2i", 0.226, 0.066, 0.2634], ["H", "2i", 0.3559, -0.0002, 0.9397], ["H", "2i", 0.4122, 0.1564, 0.1554], ["H", "2i", 0.3806, 0.0607, 0.721], ["H", "2i", 0.4547, 0.1217, 0.3453], ["H", "2i", 0.4362, 0.5109, 0.1006], ["H", "2i", 0.4571, 0.5452, 0.7008], ["H", "2i", 0.4844, 0.7532, 0.0897], ["O", "2i", 0.2599, 0.5052, 0.5065], ["N", "2i", 0.2454, 0.8294, 0.6877], ["S", "2i", 0.1619, 0.6079, 0.9103], ["S", "2i", 0.2459, 0.0634, 0.4716]], "relaxed_in": "r²SCAN+rVV10", "starting_structure": "a measured one from the Crystallography Open Database"}, "ground_state": {"method": "r²SCAN+rVV10", "program": "dft", "energy_above_hull_meV_per_atom": 242, "magnetic_order": "none"}, "notes_on_the_results": {"notes": ["Electrons, whose edge lies at the zone-boundary point k = (0, 0, 0.5): 2.62 mₑ at 16° from the normal to the bc plane, 4.04 at 16° from c and 52 normal to the ac plane, with a harmonic mean of 4.63. Their density-of-states mass, with all bands and valleys, is 3.98 mₑ. At the edge's own wavevector, the next band lies 0.47 eV higher. Among the states within 0.1 eV of the edge, that vertical distance falls to about 0.26 eV.", "The remaining notes are on the crystal's structure and ground state.", "In our tests on crystals of molecules, so narrow a gap in r²SCAN+rVV10 was typically 25 to 40% narrower than HSE06's, which may itself be too narrow."], "on_the_method": {"known_error": "We have no test on crystals of molecules or on bands as narrow as its electrons' and holes', whose masses depend strongly on the functional, and whose real carriers often hop as small polarons."}}, "run_times": {"this_property": ["r²SCAN+rVV10 single point with band energies, 4 runs (76 atoms, 12 k-points): from 28 s (bands at 38 k-points) to 2.3 min (bands at 320 k-points) on 16 vCPUs (Intel Xeon), summing to 6.4 min.", "BoltzTraP2, band interpolation and Boltzmann transport (76 atoms, 4 bands, 252 irreducible k-points): 3 s on 4 vCPUs (AMD EPYC).", "Together these used 1.7 vCPU-hours."]}}